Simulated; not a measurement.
{"molecule": "TeF4", "what": "The cross section and rate for the ionisation of tellurium tetrafluoride by electrons, with its polarisability, in the gas", "formula": "F4Te", "about": "Each species is calculated as one molecule in vacuum, in its lowest form found. Molecules are chosen to fill series, and some have never been made.", "series": ["The ions of MF4, in the gas", "The ions of TeX4, in the gas", "The ions of TeFₙ, in the gas"], "method": {"structure": "The lowest form found of the neutral, a singlet, from starts that the learned potential OrbMol-v2 proposed. It was relaxed in ωB97X-D3(BJ), in PySCF.", "cross_section": "The binary-encounter-Bethe (BEB) model of Kim and Rudd (Phys. Rev. A 50, 3954), a formula with no fitted constant, on the binding and kinetic energies of Hartree–Fock orbitals from PySCF 2.15.1. Those are in def2-TZVP. The level with the largest share (92%) of the orbital that ωB97X-D3(BJ)'s ion lacks is moved to ωB97M-V's vertical ionisation energy, as is any that lies above that, and the others keep Hartree–Fock's energies, which are often too deep. The rates depend strongly on those levels, so they're rougher than the peak. It's the total over all the ions that a collision gives, but leaves out excitation followed by autoionisation. Orbitals of like energies are listed together. Atoms beyond Ne have that basis uncontracted, and SBKJC core potentials, after Huo and Kim (Chem. Phys. Lett. 319, 576). Ionisation from those cores is left out.", "on_G₀W₀'s_levels": "The same sum, on ωB97X-D3(BJ)'s orbitals in that basis, with their binding energies from PySCF's G₀W₀ (density-fitted, by analytic continuation), and with no level moved. Each estimates a band of the photoelectron spectrum, without spin–orbit coupling, though beyond about 20 eV a real band often breaks up into satellites. Levels that DFT puts deeper than 40 eV only keep DFT's energies, and are marked so. A level's make-up is Löwdin's, in the free atoms' orbitals.", "dipole_and_polarisability": "ωB97M-V without its VV10 term, in PySCF, with all electrons in x2c-TZVPPall and diffuse functions. The polarisability is the electronic part alone, from the dipole in small static fields."}, "checks_against_measurements": ["On 13 measured peak cross sections of main-group molecules (etchants, CO2 and halides of Si, Ga, Ge and Sn), BEB on Hartree–Fock's levels is off by a mean of 1.54 Å² (20.6%), and it misses the limits that were set beforehand (20% in values, 50% in their differences, and 85% of those with the right sign). Its mean signed error is -9.8%, and its largest is 3.71 Å². Its differences between related molecules are 38% off, and 10 of the 11 that are clearly not zero have the right sign. On those 13, BEB on G₀W₀'s levels is off by 22.7%, and misses the limits too. On 7 more (alcohols, oxides of nitrogen and C2H2), which are too few to judge, the two are off by 12.5% and 20.6%, or 16.1% and 19.5% with a rough value for SiMe4.", "The rates, and the cross sections away from the peak, aren't checked.", "On 240 measured photoelectron bands up to 20 eV, of 50 small closed-shell molecules with no metal (matched in order), G₀W₀ is off by a mean of 0.24 eV (1.6%) and at most 1.0 eV, which passes the limit of 3% that was set beforehand. On 58 measured first bands of closed shells, many with heavy atoms, G₀W₀ is off by a mean of 0.15 eV (1.3%) and at most 0.5 eV, which passes the limit of 3% that was set beforehand. Radicals' aren't checked.", "On 16 measured polarisabilities (of hydrides, halides, three metallocenes and OsO4), ωB97M-V is off by a mean of 0.31 Å³ (3.6%), which passes the limit of 6% that was set beforehand, as do its trends. It had no case like this one, so this counts as unchecked."], "vertical_ionisation_energy_eV": {"ωB97M-V": 12.72, "PBE0-D3(BJ)": 12.57, "r²SCAN-D4": 12.35, "B2GP-PLYP-D3(BJ)": 12.85, "CCSD(T)": 12.82}, "Hartree–Fock_orbitals_[binding_eV,kinetic_eV,electrons]": [[13.7, 53.8, 2, "moved to the ionisation energy"], [17.3, 86.7, 6], [17.5, 84.0, 2], [18.6, 81.9, 6], [19.5, 79.5, 2], [20.0, 69.2, 2], [20.6, 71.4, 4], [25.4, 49.6, 2], [42.7, 104.3, 4], [44.4, 100.1, 4], [716.0, 1013.4, 8]], "BEB_cross_section_Å²": {"15 eV": 0.125, "20 eV": 0.664, "30 eV": 2.81, "50 eV": 5.29, "70 eV": 6.39, "100 eV": 6.92, "200 eV": 6.4, "500 eV": 4.25, "1000 eV": 2.71}, "its_peak": {"eV": 115, "Å²": 6.96}, "BEB_rate_coefficient_for_Maxwellian_electrons_m³_per_s": {"kT = 2 eV": {"value": 1.9e-17, "with_the_methods'_highest_and_lowest_ionisation_energies": [1.8e-17, 2.3e-17]}, "kT = 3 eV": {"value": 2.8e-16, "with_the_methods'_highest_and_lowest_ionisation_energies": [2.7e-16, 3.1e-16]}, "kT = 5 eV": {"value": 3.1e-15, "with_the_methods'_highest_and_lowest_ionisation_energies": [3.1e-15, 3.3e-15]}, "kT = 10 eV": {"value": 2.7e-14, "with_the_methods'_highest_and_lowest_ionisation_energies": [2.6e-14, 2.7e-14]}}, "on_G₀W₀'s_levels": {"G₀W₀_levels_[binding_eV,kinetic_eV,electrons,make-up]": [[12.9, 66.5, 2, "62% F 2p, 20% Te 5s"], [14.8, 89.6, 4, "100% F 2p"], [15.2, 85.0, 4, "98% F 2p"], [16.3, 83.7, 6, "98% F 2p"], [16.9, 78.5, 2, "99% F 2p"], [17.7, 62.8, 2, "74% F 2p, 20% Te 5p"], [18.3, 70.9, 4, "80% F 2p"], [23.0, 48.9, 2, "46% Te 5s, 38% F 2p"], [36.5, 105.0, 4, "92% F 2s"], [37.7, 105.1, 2, "91% F 2s"], [38.5, 92.1, 2, "80% F 2s"], [674.1, 1012.9, 8, "100% F 1s", "DFT's"]], "BEB_cross_section_Å²": {"15 eV": 0.105, "20 eV": 1.29, "30 eV": 3.89, "50 eV": 6.68, "70 eV": 7.84, "100 eV": 8.34, "200 eV": 7.55, "500 eV": 4.94, "1000 eV": 3.13}, "its_peak": {"eV": 108, "Å²": 8.35}, "BEB_rate_coefficient_for_Maxwellian_electrons_m³_per_s": {"kT = 2 eV": 2.8e-17, "kT = 3 eV": 4.4e-16, "kT = 5 eV": 4.8e-15, "kT = 10 eV": 3.7e-14}, "agreement": "Its first level, at 12.90 eV, is 1% above ωB97M-V's vertical ionisation energy. Its peak is 20% above that on Hartree–Fock's levels, and its rate at kT = 3 eV is 58% above theirs."}, "in_ωB97M-V": {"dipole_moment_D": 2.99, "mean_polarisability_Å³": 5.74}, "atoms_in_ωB97X-D3(BJ)_Å": "Te 0.000 0.000 0.000; F -0.406 -1.861 -0.162; F 0.059 1.816 0.593; F 0.351 -0.407 1.765; F -1.831 0.221 0.059", "run_times": ["ωB97X-D3(BJ) relaxations of a neutral species, with its vibrations, and its single points in four functionals and with spin–orbit coupling, and its ions at that structure, its Hartree–Fock orbitals and its dipole in small fields, in PySCF (5 atoms): 380 s on 4 vCPUs (AMD EPYC).", "ωB97X-D3(BJ) single points of a neutral and its cation, with the neutral's Hartree–Fock orbitals and G0W0 levels, in PySCF (5 atoms): 37 s on 4 vCPUs (AMD EPYC)."]}